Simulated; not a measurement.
{"formula": "KRu(PO4)2", "space_group": "P-1", "property": "Bader charges", "method": {"name": "r²SCAN, with Bader's analysis of the density", "program": "our DFT code", "known_error": "In our tests on over 100 crystals, our DFT code's and VASP's mean charges of an element differed by 0.01 e in the median, and by about 0.3 e at most, in perchlorates, where our DFT code's match a calculation with all the electrons."}, "notes": ["Sites are numbered by element in the order of the structure's list, and are given only where an element's atoms differ by 0.05 e or more.", "A Bader charge is not an oxidation state: in a salt it's usually smaller, and in an alloy it also counts how the atoms share the space.", "Our own script averages the atoms' charges, and gives any maximum of the density on a bond between two like atoms of a non-metal or metalloid to those atoms.", "The remaining notes are on the crystal's structure and ground state.", "r²SCAN can choose the wrong magnetic order, or give one to a crystal that really has none."], "caution": "The crystal's structure or ground state is in some doubt; see the notes after the results.", "structure": {"cell": {"a": 4.786, "b": 4.819, "c": 8.008, "alpha": 86.27, "beta": 86.13, "gamma": 65.24}, "sites": [["K", "1a", 0, 0, 0], ["Ru", "1b", 0, 0, 0.5], ["P", "2i", 0.37, 0.3687, 0.3013], ["O", "2i", 0.2317, 0.2383, 0.4517], ["O", "2i", 0.2603, 0.716, 0.3347], ["O", "2i", 0.2736, 0.7791, 0.6787], ["O", "2i", 0.2961, 0.3247, 0.1315]], "relaxed_in": "r²SCAN", "starting_structure": "a calculated one, made by putting other elements into a structure from the Materials Project or the Crystallography Open Database and relaxing it with the learned potential PET-OMat"}, "values": {"mean_charges_e": {"K": 0.91, "Ru": 2.28, "P": 3.86, "O": -1.36}, "charges_of_unlike_sites_e": {"O1": -1.31, "O2": -1.32, "O3": -1.33, "O4": -1.5}, "mean_basin_volumes_Å3": {"K": 20.5, "Ru": 9.6, "P": 3.0, "O": 15.7}}, "ground_state": {"method": "r²SCAN", "program": "our DFT code", "energy_above_hull_meV_per_atom": 0, "magnetic_order": "antiferromagnetic"}, "notes_on_the_results": {"notes": ["The basins leave out 3% of the cell, where the density is under 0.001 electrons per bohr³.", "The remaining notes are on the crystal's structure and ground state.", "The crystal's relaxation began in space group C2/m with 12 atoms in the primitive cell, and didn't keep that symmetry.", "Without a U, the gap in r²SCAN of a compound with moments on an open d shell can be several times too narrow.", "The ground state leaves out spin–orbit coupling, which is strong on Ru, and can change or remove the moments, and with them the order and any gap."]}, "run_times": {"this_property": ["Our DFT code, r²SCAN single point with Bader charges (24 atoms, 128 k-points, spin-polarised): 34 s on 16 vCPUs (AMD EPYC)."]}}